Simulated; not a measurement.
{"formula": "Y4CuAl12", "space_group": "Im-3m", "property": "electric field gradients and quadrupole couplings", "method": {"name": "r²SCAN", "program": "dft", "known_error": "In our tests on 74 crystals, 83 quadrupole couplings of various elements lay typically 10% from the measured ones, and within 25% four times in five, though small ones can be far off."}, "notes": ["The gradients are for atoms at rest. Vzz is the tensor's principal value of largest size. A coupling is the size of eQVzz/h, for the isotope's tabulated quadrupole moment Q (Stone, IAEA, INDC(NDS)-0833, 2021). A site's number counts its element's sites in the structure's order."], "caution": "Some of these results are doubtful; see the notes after them.", "structure": {"cell": {"a": 8.598}, "sites": [["Y", "8c", 0.25, 0.25, 0.25], ["Cu", "2a", 0, 0, 0], ["Al", "12d", 0.25, 0, 0.5], ["Al", "12e", 0.2913, 0, 0]], "relaxed_in": "r²SCAN", "starting_structure": "a calculated one from the Alexandria database"}, "values": {"sites": {"Y": {"Vzz_1e21_V_per_m2": 4.53, "asymmetry": 0.0}, "Cu": {"Vzz_1e21_V_per_m2": 0.0}, "Al1": {"Vzz_1e21_V_per_m2": 1.78, "asymmetry": 0.0, "Vzz_axis": "along ⟨100⟩", "isotope": "27Al", "quadrupole_coupling_size_MHz": 6.3, "highest_NQR_line_MHz": 1.89}, "Al2": {"Vzz_1e21_V_per_m2": 0.91, "asymmetry": 0.0, "Vzz_axis": "along ⟨100⟩ (towards a neighbouring Cu)", "isotope": "27Al", "quadrupole_coupling_size_MHz": 3.24, "highest_NQR_line_MHz": 0.972}}}, "ground_state": {"method": "r²SCAN", "program": "dft", "energy_above_hull_meV_per_atom": 32, "magnetic_order": "none"}, "notes_on_the_results": {"notes": ["By Löwdin's projections, Al1's p orbital along the axis of Vzz holds 0.63 electrons, and the two across it 0.76 each on average; Al2's p orbital along the axis of Vzz holds 0.73 electrons, and the two across it 0.75 each on average. These counts move charge from anions to cations, so they compare only between sites with like neighbours, and to about 0.03 electron. In our tests an imbalance of under 0.2 electron followed the gradient poorly.", "At Y, a coarser mesh of k-points may change the gradient by up to a quarter, or by 0.04 × 10²¹ V/m² where it is small."]}, "run_times": {"this_property": ["r²SCAN single point with electric field gradients (17 atoms, 9×9×9 k-mesh): 8 s on 16 vCPUs (AMD EPYC).", "r²SCAN single point with electric field gradients (17 atoms, 7×7×7 k-mesh): 10 s on 4 vCPUs (AMD EPYC).", "r²SCAN single point (17 atoms, 7×7×7 k-mesh): 20 s on 4 vCPUs (AMD EPYC).", "Together these used 4.1 vCPU-minutes."]}}